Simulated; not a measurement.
{"formula": "K8CmO6", "space_group": "R-3", "property": "refractive index and optical absorption", "method": {"name": "r²SCAN by independent particles, moved to HSE06's gap, without excitons, local fields, phonons or spin–orbit coupling", "program": "dft"}, "notes": ["Optical spectrum by independent particles, in the DFT code with r²SCAN, without excitons, local fields, phonons or spin–orbit coupling. Every transition is moved up by 0.85 eV, which makes the least direct gap 0.91 eV, as in HSE06. That is also its band gap.", "Coordinates of k are in the reciprocal axes of the conventional cell.", "The remaining notes are on the crystal's structure and ground state.", "Nearly all the compounds of Cm from which the hull is built are copies of like elements' compounds, so a missing competing phase is likelier than usual.", "A partly filled 5f shell has several states in r²SCAN, and a calculation can end in one that is up to 0.1 eV per atom above the lowest, with another gap and another ranking of the magnetic orders.", "The ground state's moments on curium are the spins alone, without the orbital moments that spin–orbit coupling brings. The real moments on curium, and their order, may be quite different, or they may vanish.", "r²SCAN puts the filled 5f levels of curium too high and the empty ones too low, so the real gap may be much wider than r²SCAN's, as it was by 1.5 to 2 eV in our tests of three dioxides.", "The ground state's two gaps alone don't show whether spin–orbit coupling has inverted the bands.", "r²SCAN can choose the wrong magnetic order, or give one to a crystal that really has none."], "caution": "Some of these results are doubtful; see the notes after them.", "values": {"refractive_index_at_589_nm": null, "onset_of_direct_absorption_at_1_per_μm_eV": null}, "structure": {"cell": {"a": 7.157, "c": 18.956}, "sites": [["K", "6c", 0, 0, 0.3406], ["K", "18f", 0.0252, 0.3863, 0.8862], ["Cm", "3a", 0, 0, 0], ["O", "18f", 0.0164, 0.2832, 0.0679]], "relaxed_in": "r²SCAN", "starting_structure": "a guess, made by putting other elements into another crystal's structure, with its cell estimated from like compounds, by learned potentials and a fit to DFT's volumes"}, "ground_state": {"method": "r²SCAN", "program": "dft", "energy_above_hull_meV_per_atom": 71, "magnetic_order": "ferromagnetic", "kind_of_order_is_decided_in_this_method": false}, "notes_on_the_results": {"notes": ["The unshifted direct gap is under 0.15 eV. The dipoles grow as one over that gap, and a shift doesn't shrink them, so the absorption near the edge can be far too high. So none of the figures in these notes is given as a value.", "The transition across r²SCAN's least direct gap, at the zone-boundary point k = (0, 0, 1.5), is forbidden or nearly so: its Kane energy 2|p|²/m is under 0.01 eV. No transition at that point up to 3.0 eV higher has a mean Kane energy of 1 eV.", "Averaged over polarisations, absorption reaches 1 per μm (10⁴ cm⁻¹) at 0.91 eV, which is 0.01 eV above the band gap of 0.91 eV, and 10 per μm at 2.95 eV. At 589 nm (2.10 eV) it is 0.47 per μm.", "The polarisations' onsets lie close together: their spread, from where one reaches 1 per μm to where all do, is 0.01 eV.", "Up to 8 eV, the mean ε₂, smoothed by 0.1 eV, has 6 peaks, of which the lowest in energy and the most prominent are 1.3 at 1.1 eV, 1.2 at 1.8 eV, 3.0 at 3.1 eV and 2.0 at 5.8 eV.", "With the ions held, the mean permittivity is 3.87 in the static limit, for a long-wave index of 1.97 and a birefringence of 0.072. At 589 nm the mean refractive index is 1.81 (1.75 across c and 1.91 along c), with a birefringence of 0.151. That photon's energy lies above the direct gap, so the index there is the real part of a complex one, and can change fast with the wavelength. The mean index rises by 0.1077 from 656 to 486 nm, for an Abbe number of 7.5, which doesn't count, since the crystal absorbs at or near those wavelengths.", "Sunlight (AM1.5G) offers 52.1 mA/cm² above the band gap of 0.91 eV, of which a film 500 nm thick on a mirror, with no reflection at its front, absorbs 37.0. With only the radiative loss of a perfect absorber with that gap, the film's efficiency would be 20.8%.", "The shift exceeds the gap that it corrects, so the strength of the absorption near the edge is uncertain. In a magnet one shift for all transitions is crude, and those within an ion's own shell, which colour many such crystals, are missing. With Cm, spin–orbit coupling could lower the edge by anything from almost nothing to about 1.2 eV, and no value from this spectrum is corrected for that. If p, d or f levels of Cm form a band edge, spin–orbit coupling mixes them, which can brighten a weak or forbidden transition, though not one that parity forbids. r²SCAN misplaces the f levels of Cm, so the transitions from or to them are unreliable.", "The remaining notes are on the crystal's structure and ground state.", "The magnetic order is undecided, since the lowest states are too close to rank with confidence. The spins lie 7.2 Å or more apart and hardly couple, so they would be paramagnetic at all but the lowest temperatures."], "on_the_method": {"known_error": "Our tests don't cover a spectrum that fails its checks."}}, "run_times": {"this_property": ["HSE06 single point with band energies, 3 runs (15 atoms, 3×3×3 k-mesh, bands at 3 k-points, spin-polarised): 69 s to 5.7 min each on 16 vCPUs, summing to 8.8 min.", "PBEsol+U single point, 2 runs (15 atoms, 2×2×2 k-mesh, spin-polarised): 10 to 17 s each on 4 vCPUs (Intel Xeon).", "PBEsol+U search for the lowest filling of the orbitals (15 atoms, 2×2×2 k-mesh, spin-polarised, light settings): 11 s on 4 vCPUs (Intel Xeon).", "r²SCAN single point with independent-particle optics, 2 runs (15 atoms, 400 k-points, spin-polarised): 2.8 min (1 k-point for the optics, 31 empty bands) and 8.7 min (68 empty bands, k·p interpolation between the k-points) on 16 vCPUs (Intel Xeon).", "Together these used 5.5 vCPU-hours."]}}